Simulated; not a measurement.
{"formula": "NaCe3GeS7", "space_group": "P6_3", "property": "band gap and magnetic moments under pressure", "method": {"name": "r²SCAN, from cells of slightly less and more volume with the shape and atoms relaxed, at 0 K", "program": "dft", "known_error": "In our tests of r²SCAN on nine mostly stiff crystals without moments, the gap's dE/d ln V was on average 1.0 eV from the measured one and its dE/dP 7 meV per GPa, though a soft crystal's error per GPa can be many times that, and those tests say nothing of a magnet's slopes."}, "notes": ["The remaining notes are on the crystal's structure and ground state.", "r²SCAN leaves the 4f electron of trivalent Ce at the Fermi level, which can make an insulator a metal. A partly filled 4f shell has several states in r²SCAN, and a calculation can end in one that is up to 0.1 eV per atom above the lowest.", "r²SCAN can choose the wrong magnetic order, or give one to a crystal that really has none."], "caution": "The crystal's structure or ground state is in some doubt; see the notes after the results.", "structure": {"cell": {"a": 10.347, "c": 5.877}, "sites": [["Na", "2a", 0, 0, 0], ["Ce", "6c", 0.1278, 0.3603, 0.2699], ["Ge", "2b", "1/3", "2/3", 0.8541], ["S", "2b", "1/3", "2/3", 0.4815], ["S", "6c", 0.0907, 0.2562, 0.748], ["S", "6c", 0.1081, 0.587, 0.0053]], "relaxed_in": "r²SCAN", "starting_structure": "a calculated one from the Materials Project"}, "values": {"gap_slope_with_pressure_meV_per_GPa": -18.2, "gap_slope_with_log_volume_eV": 1.15, "least_direct_gap_slope_with_log_volume_eV": 1.16, "log_moment_slope_with_log_volume": 0.1, "hydrostatic_bulk_modulus_GPa": 63.2}, "ground_state": {"method": "r²SCAN", "program": "dft", "energy_above_hull_meV_per_atom": 2, "band_gap_eV": 0.88, "magnetic_order": "ferromagnetic", "kind_of_order_is_decided_in_this_method": false}, "notes_on_the_results": {"notes": ["With 2% less and more volume (steps of 0.02 in ln V), and the shape and atoms relaxed, in the same magnetic order, the pressure changes by +1.32 and −1.21 GPa, which is a bulk modulus of 63.2 GPa. Each 1% of volume changes a by 0.34% and c by 0.32%.", "The r²SCAN gap changes by −24 meV when squeezed and by +22 meV when stretched, so dE/d ln V is 1.15 eV and dE/dP is −18.2 meV per GPa.", "The gap stays direct, so the least direct gap has nearly the same slope.", "The integral of the spin density's size, which is 0.28 μB per atom, changes by −0.19% when squeezed and by +0.20% when stretched, so d ln m/d ln V is 0.10. The net moment doesn't change.", "The remaining notes are on the crystal's structure and ground state.", "The magnetic order is undecided, since the lowest states are too close to rank with confidence.", "Beside the open 4f shell of trivalent Ce, the gap in r²SCAN usually opens at the 4f levels, and one of this size was typically a third of HSE06's in our tests."]}, "run_times": {"this_property": ["r²SCAN relaxation in a fixed cell, with its SCF unconverged, 7 runs (24 atoms, 112 k-points, spin-polarised): 4.6 to 6.5 min each on 16 vCPUs, summing to 38 min.", "r²SCAN relaxation in a fixed cell, 7 runs (24 atoms, 112 k-points, spin-polarised): from 21 min (3 steps) to 44 min (6 steps) on 16 vCPUs (AMD EPYC), summing to 3.6 h.", "r²SCAN single point with band energies, 3 runs (24 atoms, 112 k-points, bands at 36 k-points, spin-polarised): 15 to 19 min each on 16 vCPUs (AMD EPYC), summing to 52 min.", "Together these used 82 vCPU-hours."]}}